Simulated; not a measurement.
{"formula": "In0.5Ga0.5Se", "space_group": "R3m", "property": "random alloy", "of": {"alloy": "In1-xGaxSe", "x": 0.5}, "method": {"name": "r²SCAN+rVV10 on a special quasirandom cell of 96 atoms, at 0 K and without the entropy of mixing; the gap is HSE06's without spin–orbit coupling, self-consistent on one k-point, plus what a dense mesh adds in the end members, and with degenerate band edges averaged", "program": "The DFT code, and icet 4.0 for the arrangement", "known_error": "In our tests on 150 semiconductors to which it gave 1 to 4 eV, HSE06 missed the measured gap by 0.3 eV on average, and was up to about 1 eV too narrow in ionic ones; in 15 alloys, mostly of tetrahedral semiconductors, its bowing was 0.2 eV off on average."}, "notes": ["The gap with spin–orbit coupling is HSE06's, less the 0.02 eV that the coupling takes from the end members' gaps in r²SCAN+rVV10, in proportion.", "The distances are means over each shared site's 4 nearest atoms.", "In is spread evenly over 2 kinds of site, though real atoms may prefer one.", "The formation energy is relative to fcc In, α-Ga and trigonal Se.", "Coordinates of k are in the reciprocal axes of the conventional cell."], "values": {"band_gap_eV": 1.43, "band_gap_with_spin_orbit_eV": 1.41, "gap_type": "direct", "valence_top_at": "zone-boundary point k = (0, 0, 1.5)", "conduction_bottom_at": "zone-boundary point k = (0, 0, 1.5)", "gaps_to_the_conduction_edge_at_other_points_eV": {"zone-boundary point k = (0.5, 0, 0.5)": 1.86}, "bowing_at_this_x_eV": 0.28, "end_members_gaps_in_this_structure_eV": {"InSe": 1.15, "GaSe": 1.85}, "mixing_energy_meV_per_atom": 14.1, "interaction_parameter_eV_per_shared_site": 0.113, "formation_energy_eV_per_atom": -0.651, "density_g_per_cm3": 5.27, "volume_Å3_per_atom": 26.98, "volume_above_vegards_law_percent": 0.3, "mean_nearest_neighbour_distances_Å": {"In–In": 2.75, "In–Ga": 2.61, "In–Se": 2.64, "Ga–Ga": 2.47, "Ga–Se": 2.47}}, "structure": {"cell": {"a": 3.886, "c": 24.764}, "sites": [[{"In": 0.5, "Ga": 0.5}, "3a", 0, 0, 0], [{"In": 0.5, "Ga": 0.5}, "3a", 0, 0, 0.1054], ["Se", "3a", 0, 0, 0.2844], ["Se", "3a", 0, 0, 0.4877]], "relaxed_in": "r²SCAN+rVV10", "starting_structure": "one between the relaxed InSe and GaSe, both begun in the structure of InSe, which is a calculated one from the Materials Project"}, "ground_state": {"method": "r²SCAN+rVV10", "program": "dft", "energy_above_hull_meV_per_atom": 14}, "notes_on_the_results": {"notes": ["The structure is the supercell's average, in InSe's symmetry, and the atoms lie up to 0.24 Å from its sites. A learned potential took the relaxation's first steps, and DFT finished it.", "Another structure of this formula, one from the Materials Project in space group I4/mcm, lies 24 meV per atom above the crystal."]}, "run_times": {"this_property": ["r²SCAN+rVV10 single point, 5 runs (4 atoms): from 8 s (192 k-points) to 13 s (100 k-points, spin-polarised) on 4 vCPUs (AMD EPYC), summing to 52 s.", "r²SCAN+rVV10 relaxation, 6 runs (4 atoms): from 12 s (64 k-points, 4 steps) to 43 s (392 k-points, 5 steps) on 4 vCPUs (AMD EPYC), summing to 2.4 min.", "r²SCAN+rVV10 relaxation (96 atoms, 2×2×2 k-mesh, 7 steps): 51 min on 16 vCPUs (Intel Xeon).", "r²SCAN+rVV10 single point with band energies, 7 runs (4 atoms): from 4 s (100 k-points, bands at 12 k-points) to 13 s (242 k-points, bands at 150 k-points) on 4 vCPUs (AMD EPYC), summing to 48 s.", "r²SCAN+rVV10 single point with band energies (96 atoms, 1 k-point, bands at 3 k-points): 11 min on 16 vCPUs (AMD EPYC).", "The learned potential PET-MAD, first guess at the structure, which DFT may not use (4 atoms): 14 s on 4 vCPUs (Intel Xeon).", "The learned potential PET-MAD, relaxations of the shaken end members, with the choice of their supercell (96 atoms): 62 s on 4 vCPUs (Intel Xeon).", "HSE06 single point with band energies, 4 runs (4 atoms, bands at 3 k-points): from 18 s (24 k-points) to 71 s (196 k-points) on 16 vCPUs (AMD EPYC), summing to 2.9 min.", "icet and the learned potential PET-MAD, search for a special quasirandom structure, and its relaxation to start DFT from (96 atoms): 45 s on 4 vCPUs (Intel Xeon).", "r²SCAN+rVV10+SOC single point with band energies, 2 runs (4 atoms, 24 k-points, bands at 3 k-points): 14 to 17 s each on 4 vCPUs (AMD EPYC).", "HSE06 single point with unfolded bands (96 atoms, 1 k-point, bands at 2 k-points): 64 min on 32 vCPUs (Intel Xeon).", "Together these used 52 vCPU-hours.", "Its runs, timed or not, include those on its pure end members."]}}